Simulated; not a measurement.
{"formula": "CeO2", "space_group": "Fm-3m", "property": "the electronic and static permittivities, Born charges and optical vibrations at Γ", "method": {"name": "the dielectric response, starting from the crystal as relaxed in LDA", "program": "our DFT code", "run_in": "LDA", "as_run": ["Our DFT code calculated the response to a field and the vibrations at Γ by perturbation theory in LDA, for the relaxed crystal."], "by_quantity": ["birefringence: LDA, of the electrons alone, at long wavelengths; in size", "refractive index: LDA, of the electrons alone, at long wavelengths"], "in_general": "Perturbation theory gives the electronic permittivity and, except in most magnets, the Born charges. Where it can't take the ground state's functional, another stands in. Harmonic vibrations give the ions' part. Against measurements, r²SCAN's electronic permittivity was typically 5% off (HSE06's 2%), at worst 31% high or 66% low, and the top frequency 3%. Across 120 crystals, r²SCAN's static permittivity was typically 4% off below 20, and 21% above. Our DFT code gives the electrons' response and force constants. A repeat uses VASP. Our own scripts take slopes where runs give only forces or Berry phases, impose symmetry and sum rules, find the modes, and apply Gonze and Lee's formulas."}, "notes": ["Our DFT code calculated the response to a field and the vibrations at Γ by perturbation theory in LDA, for the relaxed crystal."], "values": {"electronic_permittivity": 7.72, "static_permittivity": 26.8, "refractive_index": 2.779, "birefringence": 0, "lowest_optical_vibration_at_Γ_in_cm⁻¹": 293, "highest_vibration_at_Γ_without_the_longitudinal_shift_in_cm⁻¹": 446, "highest_vibration_at_Γ_with_the_longitudinal_shift_in_cm⁻¹": 545}, "structure": {"cell": {"a": 5.358}, "sites": [["Ce", "4a", 0, 0, 0], ["O", "8c", 0.25, 0.25, 0.25]], "relaxed_in": "LDA", "starting_structure": "a measured one from the Crystallography Open Database"}, "notes_on_the_results": {"notes": ["Electronic permittivity ε∞, with the ions held: 7.72. Well below the gap and above the vibrations, the mean gives a refractive index of 2.779.", "Born charges in e, as means over directions: Ce +5.77, O −2.88.", "Static permittivity, with the ions free and the cell held: 26.8. The ions' part comes from the vibration at 293 cm⁻¹, whose kinetic energy is 81% O and 19% Ce.", "Optical vibrations at Γ, without the longitudinal shift, in cm⁻¹: 293* (×3), 446 (×3). Those marked * are infrared-active. The lowest one's kinetic energy is 81% O and 19% Ce, and the highest one's 100% O. With the field that a long polar wave brings, the highest frequency in any direction is 545 cm⁻¹, and that vibration's kinetic energy is 81% O and 19% Ce."]}, "run_times": {"this_calculation": ["Our DFT code, LDA DFPT Γ-point phonons, permittivity and Born charges with their ground state (3 atoms, 7×7×7 k-mesh, 8×8×8 k-mesh for the field's response in a reduced basis): 31 s on 4 vCPUs (Intel Xeon)."]}}